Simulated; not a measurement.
{"material": "amorphous Hf₆₇Si₂₆Zr₇ oxide", "family": "amorphous high-κ oxides", "design": {"base": "Hf", "second": "Zr", "second_percent": 7, "third": "Si", "third_percent": 26, "fourth": null, "fourth_percent": 0, "nitrogen": 0}, "nominal_atomic_percent": {"Hf": 22.33, "O": 66.67, "Si": 8.67, "Zr": 2.33}, "method": "One cell of this glass, which learned potentials quenched from the melt and DFT then relaxed. One cell's values scatter about the glass's. Springs kept the hot anions from pairing. So fast a quench leaves more disorder than a real glass has, and the composition may really crystallise or unmix. VASP then calculated the cells in r²SCAN+rVV10 at one k-point, without spin. A learned potential proposes how the ions follow a strain or a field, and directions in which it slides are pinned. That can leave one cell's modulus a fifth too high. The moduli are Voigt's averages, an upper bound. Neighbours are counted within 1.32 times the cation's usual distance to its three nearest anions, and their means are over the cations. The mean bond length averages each kind of bond's median. The formation energy is from the elements' crystals and molecules, with no correction. The electrons' responses are plain r²SCAN's. The spectrum is of independent electrons on a finer mesh, with the empty bands raised by HSE06's shift. Tauc's line is fitted where α is 30,000 to 200,000 per cm, and no gap is given where it ends well below the cells' lowest transitions. The index is at 633 nm, from ε∞ in a finite field, with that spectrum's dispersion.", "check_against_measurements": {"summary": "Against measurements on dense films and bulk glasses of oxides and oxynitrides, this method's mean error, and its root-mean-square error in a change, were: density 1% low and 5% (45 cases); Young's modulus 18% low and 21% (29 cases); index 1% high and 3% (34 cases); dielectric constant κ 3% low and 37% (76 cases); Tauc gap 13% low and 23% (31 cases, and 1 with no value). Over amorphous materials of all sorts, they were 1% high and 2% for 50 bond lengths, and 1% high and 13% for 53 coordination numbers. No formation energy or thermal conductivity was compared.", "properties": {"density": {"bar": "met", "least_change_taken_as_resolved": "12%"}, "Young's modulus": {"bar": "missed, with an error in a change of 21% (23% among films), against a bar of 11% and 64% for predicting no change", "least_change_taken_as_resolved": "26%"}, "refractive index": {"bar": "missed, with an error in a change of 4.1% among films, against a bar of 3.5% and 19% for predicting no change", "least_change_taken_as_resolved": "7%"}, "dielectric constant κ": {"bar": "missed, with an error in a change of 37% (45% among films), against a bar of 15% and 90% for predicting no change", "least_change_taken_as_resolved": "57%"}, "Tauc gap": {"bar": "missed, with an error in a change of 23%, against a bar of 9% and 39% for predicting no change", "least_change_taken_as_resolved": "26%"}, "mean bond length": {"bar": "missed, with an error in a change of 2.7% among films, against a bar of 2% and 22% for predicting no change", "least_change_taken_as_resolved": "4%"}, "mean coordination number": {"bar": "missed, with an error in a change of 13% (15% among films), against a bar of 10% and 69% for predicting no change", "least_change_taken_as_resolved": "17%"}}}, "atoms_in_the_cell": {"Hf": 22, "O": 66, "Si": 9, "Zr": 2}, "density_g_per_cm3": 7.225, "youngs_modulus_gpa": 114.62, "mean_coordination": 5.636, "mean_bond_length_angstrom": 2.016, "formation_energy_ev_per_atom": -3.498, "static_dielectric_constant": 14.892, "refractive_index": 1.933, "tauc_gap_ev": 5.816, "bulk_modulus_gpa": 90.349, "shear_modulus_gpa": 44.476, "electronic_dielectric_constant": 3.645, "hse06_gap_between_levels_at_gamma_ev": 5.592, "failures": [], "structure_from_the_learned_potential": {"cubic_cell_side_angstrom": 10.773, "positions_angstrom": {"Hf": [[5.899, 3.851, 7.183], [7.611, 3.734, 3.653], [2.09, 7.851, 2.329], [7.221, 6.734, 6.233], [3.183, 1.825, 7.623], [1.672, 5.044, 7.447], [5.546, 7.784, 2.914], [9.066, 5.436, 9.146], [10.35, 8.768, 5.239], [10.468, 2.064, 10.577], [5.245, 2.08, 9.845], [8.214, 1.114, 5.311], [3.366, 7.275, 9.34], [5.43, 10.126, 6.899], [2.755, 9.878, 4.832], [4.997, 1.804, 4.687], [1.788, 5.158, 4.129], [2.842, 10.581, 10.221], [2.117, 4.988, 0.556], [3.913, 6.768, 5.648], [0.506, 10.422, 1.73], [6.744, 7.231, 10.544]], "O": [[10.479, 6.523, 10.039], [9.6, 7.788, 3.654], [3.839, 0.495, 6.024], [4.368, 2.901, 6.175], [2.849, 6.879, 7.412], [6.973, 2.551, 8.526], [5.069, 0.8, 8.24], [3.816, 4.238, 1.281], [0.369, 8.343, 1.058], [5.81, 5.986, 1.91], [1.534, 0.815, 4.968], [7.601, 1.383, 3.249], [9.026, 3.613, 10.21], [6.762, 9.314, 9.683], [9.48, 1.438, 1.389], [2.183, 3.252, 3.812], [9.062, 2.252, 6.929], [2.26, 5.41, 9.37], [1.751, 3.102, 7.502], [4.129, 8.812, 5.998], [1.953, 0.135, 8.164], [1.147, 1.356, 2.402], [0.893, 3.521, 0.214], [7.361, 5.283, 10.421], [2.416, 9.757, 1.245], [3.189, 1.761, 9.765], [6.506, 2.873, 0.424], [1.093, 9.382, 3.506], [4.848, 0.265, 0.11], [1.43, 9.098, 6.289], [5.462, 5.744, 6.795], [7.164, 0.102, 0.977], [9.364, 10.393, 4.941], [7.16, 8.846, 3.306], [0.797, 0.38, 10.613], [10.233, 9.813, 7.467], [3.568, 0.99, 3.502], [1.31, 5.85, 2.256], [5.149, 6.645, 9.598], [5.856, 7.054, 4.767], [6.24, 0.294, 5.25], [9.236, 2.86, 4.525], [2.912, 5.002, 5.824], [7.659, 0.224, 7.375], [9.489, 9.025, 9.915], [7.885, 4.941, 7.354], [3.816, 8.706, 3.291], [0.333, 5.125, 5.51], [9.177, 1.121, 9.322], [8.163, 7.58, 1.282], [6.783, 2.843, 5.487], [7.97, 7.138, 8.851], [5.52, 3.611, 3.292], [5.598, 8.623, 0.983], [6.678, 8.542, 7.024], [2.844, 7.052, 0.584], [4.551, 3.491, 8.601], [3.872, 5.752, 3.492], [3.804, 9.202, 9.165], [1.164, 8.597, 9.153], [2.104, 7.223, 4.473], [8.096, 5.277, 4.836], [9.086, 7.714, 6.462], [9.194, 9.959, 2.253], [8.272, 4.172, 1.894], [10.433, 4.754, 7.884]], "Si": [[4.753, 4.836, 2.452], [8.272, 0.567, 2.009], [6.065, 9.98, 0.222], [7.724, 3.905, 0.419], [10.728, 8.096, 10.28], [2.033, 1.666, 3.693], [1.026, 9.637, 7.802], [8.556, 8.407, 2.595], [8.226, 1.579, 8.161]], "Zr": [[8.444, 9.085, 8.198], [9.441, 4.196, 6.091]]}}, "structure_relaxed_by_dft": {"cubic_cell_side_angstrom": 10.758, "positions_angstrom": {"Hf": [[5.883, 3.838, 7.197], [7.593, 3.702, 3.665], [2.097, 7.826, 2.298], [7.201, 6.713, 6.23], [3.163, 1.848, 7.628], [1.666, 5.053, 7.388], [5.548, 7.765, 2.893], [9.058, 5.429, 9.139], [10.34, 8.749, 5.228], [10.471, 2.071, 10.623], [5.19, 2.146, 9.895], [8.15, 1.071, 5.381], [3.349, 7.29, 9.259], [5.274, 10.015, 7.106], [2.771, 9.871, 4.804], [5.0, 1.73, 4.761], [1.78, 5.128, 4.084], [2.828, 10.565, 10.163], [2.146, 5.005, 0.502], [3.912, 6.747, 5.583], [0.508, 10.401, 1.732], [6.725, 7.205, 10.534]], "O": [[10.496, 6.519, 10.011], [9.593, 7.766, 3.646], [3.804, 0.461, 6.088], [4.348, 2.885, 6.207], [2.833, 6.881, 7.342], [6.951, 2.567, 8.584], [5.044, 0.894, 8.264], [3.86, 4.227, 1.195], [0.369, 8.334, 1.06], [5.821, 5.988, 1.859], [1.545, 0.837, 4.953], [7.55, 1.34, 3.294], [9.046, 3.625, 10.224], [6.731, 9.326, 9.641], [9.477, 1.434, 1.448], [2.288, 3.242, 3.749], [9.022, 2.258, 6.97], [2.284, 5.433, 9.305], [1.723, 3.117, 7.482], [4.109, 8.78, 5.958], [1.923, 0.167, 8.157], [1.189, 1.358, 2.367], [0.913, 3.554, 0.183], [7.35, 5.271, 10.421], [2.427, 9.73, 1.204], [3.136, 1.769, 9.782], [6.526, 2.864, 0.477], [1.107, 9.369, 3.489], [4.827, 0.259, 0.088], [1.438, 9.097, 6.272], [5.44, 5.722, 6.763], [7.16, 0.108, 0.978], [9.325, 10.356, 4.948], [7.147, 8.844, 3.298], [0.804, 0.377, 10.603], [10.214, 9.793, 7.447], [3.588, 0.909, 3.526], [1.341, 5.834, 2.204], [5.131, 6.669, 9.543], [5.86, 7.033, 4.741], [6.201, 0.255, 5.387], [9.189, 2.816, 4.557], [2.913, 4.986, 5.763], [7.659, 0.231, 7.449], [9.48, 9.015, 9.885], [7.861, 4.926, 7.369], [3.814, 8.668, 3.274], [0.334, 5.076, 5.46], [9.183, 1.147, 9.377], [8.146, 7.573, 1.272], [6.743, 2.819, 5.494], [7.957, 7.122, 8.85], [5.52, 3.622, 3.279], [5.592, 8.615, 0.967], [6.648, 8.524, 7.018], [2.844, 7.074, 0.52], [4.52, 3.533, 8.622], [3.869, 5.761, 3.419], [3.871, 9.246, 8.932], [1.212, 8.623, 9.154], [2.076, 7.187, 4.434], [8.073, 5.252, 4.848], [9.066, 7.694, 6.45], [9.187, 9.935, 2.253], [8.3, 4.175, 1.923], [10.423, 4.808, 7.851]], "Si": [[4.77, 4.821, 2.403], [8.251, 0.558, 2.044], [6.061, 9.98, 0.216], [7.739, 3.905, 0.45], [10.721, 8.095, 10.264], [2.071, 1.66, 3.667], [1.021, 9.647, 7.774], [8.545, 8.391, 2.593], [8.21, 1.593, 8.223]], "Zr": [[8.416, 9.071, 8.173], [9.424, 4.172, 6.092]]}}, "run_times": ["melt and quench on the learned potential PET-MAD-S 1.6, 6 runs (99 to 102 atoms): 4,105 to 4,655 s each on 4 vCPUs (Intel Xeon).", "r²SCAN+rVV10 relaxation in VASP, 6 runs (99 to 102 atoms): 333 to 1,323 s each on 16 vCPUs (AMD EPYC, Intel Xeon).", "r²SCAN response to a field in VASP, 4 runs (99 to 102 atoms): 865 to 2,069 s each on 16 vCPUs (AMD EPYC, Intel Xeon).", "r²SCAN+rVV10 force constants in VASP, 4 runs (99 to 102 atoms): 482 to 762 s each on 16 vCPUs (AMD EPYC, Intel Xeon).", "r²SCAN+rVV10 elastic constants in VASP, 6 runs (99 to 102 atoms): 737 to 1,438 s each on 16 vCPUs (AMD EPYC, Intel Xeon).", "HSE06 levels in VASP, 4 runs (99 to 102 atoms): 147 to 287 s each on 16 vCPUs (AMD EPYC, Intel Xeon).", "r²SCAN optical spectrum in VASP, 4 runs (99 to 102 atoms): 454 to 1,005 s each on 16 vCPUs (AMD EPYC, Intel Xeon).", "r²SCAN response to a field in VASP (again, by damped steps, as the Born charges had missed their sum rule) (99 atoms): 2,110 s on 16 vCPUs (Intel Xeon)."]}